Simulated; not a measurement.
{"formula": "VRu2Rh5", "space_group": "Fmm2", "property": "Mössbauer parameters", "of": {"nucleus": "99Ru"}, "method": {"name": "r²SCAN", "program": "dft", "known_error": "In our tests its isomer shifts missed 11 measured ones by 0.06 mm/s on average, of a range of 1.9."}, "notes": ["The parameters are for atoms at rest. Velocities are for the γ ray of 89.4 keV. The coupling is eQVzz, for the excited level's tabulated quadrupole moment Q of +231 mb (Stone, IAEA, INDC(NDS)-0833, 2021).", "The isomer shift is against Ru metal, from the density at the nucleus by a straight line that is fitted to the measured shifts of 11 sites. Four of those are complex ions, which we calculated in salts of our own choice. We haven't compared this nucleus's calculated couplings with measured ones."], "structure": {"cell": {"a": 5.378, "b": 8.579, "c": 9.386}, "sites": [["V", "4a", 0, 0, 0], ["Ru", "8c", 0, 0.247, 0.1587], ["Rh", "4a", 0, 0, 0.4971], ["Rh", "8b", 0.25, 0.25, 0.4116], ["Rh", "8d", 0.2506, 0, 0.2438]], "relaxed_in": "r²SCAN", "starting_structure": "a calculated one from the Alexandria database"}, "values": {"sites": {"Ru": {"isomer_shift_mm_per_s": -0.03, "quadrupole_coupling_mm_per_s": -0.14, "Vzz_1e21_V_per_m2": -1.85, "asymmetry": 0.0, "Vzz_axis": "at 14° to its shortest bond (to V)"}}}, "ground_state": {"method": "r²SCAN", "program": "dft", "energy_above_hull_meV_per_atom": 52, "magnetic_order": "none"}, "notes_on_the_results": {"notes": ["By Löwdin's projections, Ru's d orbitals hold 7.21 electrons, and dxy + dx²−y² − (dxz + dyz)/2 − dz² is −0.09, with z along the axis of Vzz. These counts move charge from anions to cations, so they compare only between sites with like neighbours, and to about 0.03 electron. A positive imbalance makes Vzz more positive, but uneven p orbitals, which aren't counted, often outweigh it."]}, "run_times": {"this_property": ["r²SCAN single point with electric field gradients, 2 runs (8 atoms): 26 s (2,000 k-points) and 38 s (16×16×16 k-mesh) on 16 vCPUs (AMD EPYC).", "r²SCAN single point (8 atoms, 864 k-points): 2.2 min on 4 vCPUs (Intel Xeon).", "Together these used 26 vCPU-minutes."]}}